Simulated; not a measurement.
{"formula": "NiNbO4", "space_group": "I4_1md", "property": "refractive index and optical absorption", "method": {"name": "r²SCAN+U by independent particles, moved to HSE06's gap, without excitons, local fields, phonons or spin–orbit coupling", "program": "dft", "known_error": "We have no test on magnets, and in our tests on 54 other crystals with direct gaps over 1.2 eV, it missed the refractive index measured below the gap by 3% on average."}, "notes": ["The onsets share the error of HSE06's gap. In our tests on 44 magnetic insulators of 3d metals, HSE06 missed the measured gap, mostly an edge of absorption, by 0.7 eV on average, and was usually too wide.", "The remaining notes are on the crystal's structure and ground state.", "In our tests on oxides, the gap in r²SCAN with a U missed measured ones by 0.5 eV on average, and was about as often too wide as too narrow.", "r²SCAN+U can choose the wrong magnetic order, or give one to a crystal that really has none."], "caution": "Some of these results are doubtful; see the notes after them.", "values": {"refractive_index_at_long_wavelengths": 2.75, "electronic_permittivity": 7.57, "refractive_index_at_589_nm": 3.7, "refractive_index_at_589_nm_by_polarisation": {"across c": 3.62, "along c": 3.85}, "birefringence_at_long_wavelengths": 0.192, "birefringence_at_589_nm": 0.232, "abbe_number": null, "onset_of_direct_absorption_at_1_per_μm_eV": 2.15, "onset_above_band_gap_eV": 0.01, "onset_of_direct_absorption_at_10_per_μm_eV": 2.2, "direct_absorption_at_589_nm_per_μm": 0, "efficiency_of_an_ideal_solar_cell_0.5_μm_thick_by_direct_absorption_percent": 19.5}, "structure": {"cell": {"a": 6.622, "c": 5.869}, "sites": [["Ni", "4a", 0, 0, 0], ["Nb", "4a", 0, 0, 0.4952], ["O", "8b", 0, 0.1899, 0.2461], ["O", "8b", 0, 0.1967, 0.7572]], "relaxed_in": "r²SCAN+U (U = 2.4 eV on Ni)", "starting_structure": "a calculated one from the Alexandria database"}, "ground_state": {"method": "r²SCAN+U", "program": "dft", "energy_above_hull_meV_per_atom": 110, "magnetic_order": "ferromagnetic"}, "notes_on_the_results": {"notes": ["Every transition is moved up by 1.13 eV, which makes the least direct gap 2.15 eV, as in HSE06. That is also its band gap.", "The transition across r²SCAN+U's least direct gap, at Γ, is forbidden or nearly so: its Kane energy 2|p|²/m is under 0.01 eV. The first transition at that point whose mean Kane energy is 1 eV or more lies 2.55 eV higher. But absorption is strong just above that gap, so the transition across the least direct gap doesn't describe the edge.", "The polarisations' onsets lie close together: their spread, from where one reaches 1 per μm to where all do, is 0.01 eV.", "Up to 9 eV, the mean ε₂, smoothed, has peaks of 9.8 at 2.4 eV, 8.9 at 5.4 eV and 8.3 at 6.0 eV.", "The mean index doesn't rise from 656 nm to 486, where it is 3.25 and 3.13, so it has no Abbe number.", "Sunlight (AM1.5G) offers 11.6 mA/cm² above the band gap of 2.15 eV, of which a film 500 nm thick on a mirror, with no reflection at its front, absorbs 11.5. With only the radiative loss of a perfect absorber with that gap, a film's efficiency would be 19.5%. That is as uncertain as the absorption near the edge.", "The shift exceeds the gap that it corrects, so the strength of the absorption near the edge is uncertain. Where that absorption is strong, the index is uncertain too, even at long wavelengths. In a magnet one shift for all transitions is crude, and those within an ion's own shell, which colour many such crystals, are missing.", "The remaining notes are on the crystal's structure and ground state.", "Another structure of this formula, one built by analogy with a form of FeNbO₄, in space group C2/m, lies 5 meV per atom below the crystal."]}, "run_times": {"this_property": ["HSE06 single point with band energies (12 atoms, 4×4×4 k-mesh, bands at 3 k-points, spin-polarised): 52 s on 16 vCPUs (AMD EPYC).", "r²SCAN+U single point with independent-particle optics, 2 runs (12 atoms, 384 k-points, spin-polarised): 94 s (1 k-point for the optics, 36 empty bands) and 13 min (51 empty bands) on 4 vCPUs (AMD EPYC).", "Together these used 71 vCPU-minutes."]}}